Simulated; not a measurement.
{"formula": "Cu2MgGeTe4", "space_group": "I-42m", "property": "point defect", "of": {"defect": "Nd on Cu's site"}, "method": {"name": "r²SCAN+rVV10 supercell at one k-point, searched from several starting structures in PBEsol, corrected for its size, and set against HSE06's band edges, with the 4f electrons of Nd held in the core, as many as Nd³⁺ has", "program": "VASP 6.6.1, with our DFT code for the band edges and the permittivity, and pydefect 0.10.1 for the correction", "known_error": "This sort of defect wasn't checked systematically, but donors' levels deeper than 0.1 eV were 0.4 eV from measured ones on average, and anion vacancies' 0.6 eV; any level at which the 4f shell of Nd gains or loses an electron is missing, and so is any charge that needs one; formation energies were 0.5 eV off for Schottky and Frenkel pairs, nearly all in halides, and a like calculation of neutral oxygen vacancies was 0.8 eV off."}, "notes": ["Charges from +2 to 0 were calculated, in a supercell of 48 atoms whose images lie 11.4 Å apart. There, at one mean-value k-point, away from Γ, VASP relaxed twelve defect structures with PBEsol, and then, with r²SCAN+rVV10, the best at each charge that the defect held. A relaxation stops, often at its first step in the second functional, once it is predicted to gain under 4 meV more in the first or 8 meV in the second, and that gain is counted. One that runs out of steps may have up to 50 meV left. The size correction (after Kumagai and Oba) uses a static permittivity of 11.1 to 12.3 by axis, from our DFT code's perturbation theory with r²SCAN. That functional gives this crystal a direct gap of only 0.43 eV, so the permittivity is a rough one, from a coarse k-mesh that avoids the points of high symmetry.", "The remaining notes are on the crystal's structure and ground state.", "The ground state's two gaps alone don't show whether spin–orbit coupling has inverted the bands.", "r²SCAN+rVV10 puts Cu's and Ag's filled d levels too high, so such a compound's gap is typically 0.6 to 1.1 eV too narrow, and can close.", "With spin–orbit coupling a gap in r²SCAN+rVV10 is usually too narrow, unless the bands are inverted, so it needn't be nearer the real one than the gap without."], "caution": "Some of these results are doubtful; see the notes after them.", "values": {"host_band_gap_eV": 0.88, "stable_charges": [2, 1, 0], "further_charges_may_be_stable": true, "transition_levels": [{"charges": "+2/+1", "above_valence_band_eV": 0.42, "below_conduction_band_eV": 0.46}, {"charges": "+1/0", "above_valence_band_eV": 0.51, "below_conduction_band_eV": 0.37}], "formation_energy_with_fermi_level_at_valence_band_top_eV": {"+2": 1.88, "+1": 2.3, "0": 2.81}, "formation_energy_with_fermi_level_in_mid_gap_eV": 2.74, "growth_for_these_energies": {"favours_the_defect": "most", "chemical_potentials_from_elements_at_0_K_eV": {"Nd": -4.25, "Cu": -0.13}, "in_equilibrium_with": ["the phases into which the crystal would decompose, in its place", "elemental Ge", "solid GeTe from Alexandria", "solid Cu₃GeTe₄ (structure by analogy)", "solid NdTe₃ from the Materials Project"]}, "unpaired_electrons_outside_4f_shells": {"+2": 0, "+1": 1, "0": 0}}, "structure": {"cell": {"a": 6.142, "c": 11.887}, "sites": [["Cu", "4d", 0, 0.5, 0.25], ["Mg", "2a", 0, 0, 0], ["Ge", "2b", 0, 0, 0.5], ["Te", "8i", 0.2379, 0.2379, 0.3636]], "relaxed_in": "r²SCAN+rVV10", "starting_structure": "a calculated one from the Alexandria database"}, "ground_state": {"method": "r²SCAN+rVV10", "program": "our DFT code", "energy_above_hull_meV_per_atom": 31, "magnetic_order": "none"}, "notes_on_the_results": {"notes": ["Aligned by the mean electrostatic potential, HSE06's valence-band top lies 0.41 eV below r²SCAN+rVV10's, and its conduction-band bottom 0.10 eV above r²SCAN+rVV10's, whose gap is 0.36 eV with the supercell's settings. These values leave out spin–orbit coupling, which narrows the ground state's gap by 0.15 eV. Unless it is said below, a deep level stays put while those edges move, so its depth changes by that edge's shift.", "At a charge of +2, it has 4 Te at 2.95 to 3.46 Å, 1 Cu at 3.21 Å and 1 Ge at 3.45 Å, where Cu had 4 Te at 2.56 Å, and lies 1.3 Å off the site. At a charge of +1, with one unpaired electron and 60% of the atoms' spin on one Ge and three Te, it has 6 Te at 2.97 to 3.61 Å, 1 Cu at 3.16 Å, 1 Ge at 3.50 Å and 1 Mg at 3.56 Å, where Cu had 4 Te at 2.56 Å, and lies 1.5 Å off the site. At a charge of 0, it has 5 Te at 2.99 to 3.28 Å, 1 Cu at 3.16 Å, 1 Mg at 3.55 Å and 1 Ge at 3.58 Å, where Cu had 4 Te at 2.56 Å, and lies 1.5 Å off the site, and 3 Te atoms have moved 0.7 to 0.9 Å off their sites.", "These energies put the crystal 31 meV per atom above its competing phases of other formulas, so it is taken as level with them, which narrows the chemical potentials' range or fixes them.", "At a charge of +2 the defect can capture an electron from the conduction-band bottom, which frees 0.46 eV. Its luminescence isn't settled, since with the atoms held the charge of +1 didn't stay on the defect, so these numbers are only for information. The atoms then rearrange, by 37.5 amu^½ Å in mass-weighted distance, and give 0.20 eV to phonons, so the emission peaks at 0.26 eV. Of that relaxation, 0.06 eV is the correction for the cell's size, mostly for the ions' polarisation beyond it. The motion and its forces are only those within the cell. An atom moves by 1.5 Å or more, so that distance is too long if a like site lies nearer. By the forces that set off that motion, the phonons' mean energy is 9 meV, and so the Huang–Rhys factor is 22. That makes the band 0.10 eV wide at half its height in the cold, and 0.24 eV at 300 K. The two states' parabolas cross 0.08 eV up, which is the classical barrier to capture without light. Any error in HSE06's gap passes into these energies.", "The 4f electrons of Nd are held in the core, so any band edge, level or trapping that they would bring is left out. No run was made at a negative charge, since the search stops where PBEsol shows no level of the defect's own for more electrons, so such a state isn't ruled out.", "The charge +1 is stable by only 0.04 eV, which is within this method's error, so it may not be stable at all. Only the nearest neighbours are listed, so longer bonds may be left out."]}, "run_times": {"this_property": ["Our DFT code, r²SCAN single point, 2 runs (8 atoms): 12 s (75 k-points) and 17 s (200 k-points) on 4 vCPUs (Intel Xeon 6975P-C).", "Our DFT code, r²SCAN single point with band energies, 3 runs (8 atoms): from 18 s (75 k-points, bands at 4 k-points) to 72 s (5×5×5 k-mesh, bands at 70 k-points) on 4 vCPUs, summing to 1.9 min.", "Our DFT code, HSE06 single point with band energies (8 atoms, 75 k-points, bands at 2 k-points): 58 s on 16 vCPUs (AMD EPYC).", "Our DFT code, HSE06 single point (8 atoms, 75 k-points): 30 s on 16 vCPUs (AMD EPYC).", "Our DFT code, r²SCAN DFPT permittivity and Born charges with their ground state (8 atoms, 32 k-points): 7.1 min on 4 vCPUs (Intel Xeon 6975P-C).", "Our DFT code, r²SCAN DFPT Γ-point phonons with their ground state (8 atoms, 32 k-points): 16 min on 4 vCPUs (AMD EPYC 9R45).", "pydefect, finite-size charge corrections, 11 runs: 2 to 3 s each on 4 vCPUs (AMD EPYC), summing to 23 s.", "Its runs, timed or not, include those on the perfect crystal, and any on an element, but not those behind its hull of competing phases."]}}